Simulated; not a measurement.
{"series": "adsorption of a growth species, as the face changes (reaction: GaCl(g) → GaCl*; crystal: InN; cover: H)", "what_changes": "the face", "about": "These values are gathered from the members' own records, and the series may have further members that aren't given here. A pair of members is compared in the methods that have both. The methods disagree on it if two put it in opposite orders, each by more than any stated margin, and it's otherwise too close to tell if one is within that margin. Signs are counted likewise. A percentage is null where the mean size is within the margin. Agreement between methods doesn't show that they're right.", "quantities": [{"quantity": "the adsorption energy, in eV", "methods_and_checks": ["Plane-wave PAW DFT on slabs in the DFT code, with no zero-point terms. A learned potential proposed the structures, r²SCAN+rVV10 converged them, and any other method is a single point on those. This sort of step hasn't been checked against measurements. Where 17 of our saddles' energies from the gas were set against experiments, mostly for small molecules on silicon and metals, r²SCAN+rVV10 was off by 0.38 eV on average (70% of their mean size), and too low in 16. On the same structures the error was 0.30 eV (55%) in rev-vdW-DF2, 0.28 eV (51%) in RPBE. RPBE has no dispersion term, so can put a state that dispersion binds, as it does a large adsorbed molecule, far too high. The methods' agreement is therefore also counted without it."], "members": [{"member": "(000-1), with one top atom in four uncovered", "r²SCAN+rVV10": -1.81, "HSE06-D3(BJ)": -1.89, "rev-vdW-DF2": -1.47, "RPBE": -0.81}, {"member": "(0001), with one top atom in four uncovered", "r²SCAN+rVV10": -1.82, "HSE06-D3(BJ)": -1.92, "rev-vdW-DF2": -1.55, "RPBE": -0.93, "ωB97M-V": -1.62}, {"member": "(0001)-2×2 with N adatoms", "note": "Its own record lists a doubt. It opens a bond of the surface's as it binds.", "r²SCAN+rVV10": -1.88, "HSE06-D3(BJ)": -1.99, "rev-vdW-DF2": -1.41, "RPBE": -0.99}], "agreement": {"margin": 0.03, "all methods but RPBE": {"on_each_member's_sign": {"agree": 3, "disagree": 0}, "on_each_pair's_order": {"agree": 0, "disagree": 2, "too_close_to_tell": 1}}, "all methods": {"on_each_member's_sign": {"agree": 3, "disagree": 0}, "on_each_pair's_order": {"agree": 0, "disagree": 2, "too_close_to_tell": 1}}, "HSE06-D3(BJ) against r²SCAN+rVV10": {"on_each_member's_sign": {"agree": 3, "disagree": 0}, "on_each_pair's_order": {"agree": 2, "disagree": 0, "too_close_to_tell": 1}, "mean_difference": -0.0967, "mean_absolute_difference_as_percent_of_the_mean_size": 5.3, "mean_absolute_difference_in_changes_between_members_as_percent_of_their_mean_size": 42.9}, "rev-vdW-DF2 against r²SCAN+rVV10": {"on_each_member's_sign": {"agree": 3, "disagree": 0}, "on_each_pair's_order": {"agree": 0, "disagree": 2, "too_close_to_tell": 1}, "mean_difference": 0.36, "mean_absolute_difference_as_percent_of_the_mean_size": 19.6, "mean_absolute_difference_in_changes_between_members_as_percent_of_their_mean_size": 285.7}, "RPBE against r²SCAN+rVV10": {"on_each_member's_sign": {"agree": 3, "disagree": 0}, "on_each_pair's_order": {"agree": 2, "disagree": 0, "too_close_to_tell": 1}, "mean_difference": 0.927, "mean_absolute_difference_as_percent_of_the_mean_size": 50.5, "mean_absolute_difference_in_changes_between_members_as_percent_of_their_mean_size": 157.1}}}]}